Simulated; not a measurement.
{"formula": "Co3Cr3Sb2O16", "space_group": "P1", "property": "magnetic ground state among collinear orders", "method": {"name": "r²SCAN+U (U = 2.3 eV on Co and 1 eV on Cr)", "program": "dft", "known_error": "On oxides and halides with a U in our tests, it told rightly whether a magnet has a net moment or is an antiferromagnet in 158 of 184, missed measured ordered moments by 0.3 μB on average, and gave an order to 10 of 11 that really have none. Its competing phases and elements may have used any of our builds. Put on one zero, their energies agreed within 0.13 meV per atom in nine of ten, but about one magnetic run in fifty ended in another state."}, "notes": ["The moments are spins alone, and a site's is that within a sphere whose radius is about 0.4 of its atom's shortest bond.", "A label such as Co1 counts that element's sites, in the structure's order.", "The values with spin–orbit coupling rest on a further run, with no atom moved and the spins started along c. All the others leave it out.", "In our tests on oxides, the gap in r²SCAN with a U missed measured ones by 0.5 eV on average, and was about as often too wide as too narrow."], "caution": "Some of these results are doubtful; see the notes after them.", "structure": {"cell": {"a": 5.689, "b": 5.705, "c": 9.13, "alpha": 88.79, "beta": 88.94, "gamma": 60.29}, "sites": [["Co", "1a", 0, 0, 0], ["Co", "1a", 0.0047, 0.5064, -0.0016], ["Co", "1a", 0.8257, 0.3345, 0.4947], ["Cr", "1a", 0.33, 0.831, 0.4883], ["Cr", "1a", 0.3397, 0.3334, 0.5098], ["Cr", "1a", 0.5018, -0.0024, 0.992], ["Sb", "1a", 0.5234, 0.4953, 0.7756], ["Sb", "1a", 0.8434, 0.8192, 0.2722], ["O", "1a", 0.0054, -0.007, 0.3892], ["O", "1a", 0.0098, 0.4858, 0.3833], ["O", "1a", 0.1387, 0.6844, 0.1183], ["O", "1a", 0.1604, 0.1644, 0.0951], ["O", "1a", 0.1636, 0.1686, 0.5883], ["O", "1a", 0.2131, 0.6452, 0.6272], ["O", "1a", 0.3483, 0.3283, 0.8931], ["O", "1a", 0.3431, 0.8382, 0.8877], ["O", "1a", 0.4962, 0.4918, 0.3898], ["O", "1a", 0.5063, 0.9904, 0.3894], ["O", "1a", 0.653, 0.6467, 0.6141], ["O", "1a", 0.6536, 0.1985, 0.626], ["O", "1a", 0.6865, 0.6885, 0.1177], ["O", "1a", 0.6947, 0.1285, 0.1199], ["O", "1a", 0.8527, 0.836, 0.8943], ["O", "1a", 0.8593, 0.329, 0.8833]], "relaxed_in": "r²SCAN+U (U = 2.3 eV on Co and 1 eV on Cr)", "starting_structure": "a calculated one from the Materials Project"}, "values": {"magnetic_order": "ferromagnetic", "kind_of_order_is_decided_in_this_method": false, "net_moment_μB_per_formula_unit": 7.0, "magnetisation_T": 0.32, "site_moments_μB": {"Co1": 1.03, "Cr1": 1.75, "Cr2": 1.77, "Cr3": 1.72, "O1": -0.08, "O3": -0.09, "O4": 0.06, "O5": -0.13, "O6": -0.05, "O7": -0.05, "O8": -0.06, "O10": -0.06, "O12": -0.04, "O13": -0.06, "O14": -0.06, "O15": 0.04, "O16": -0.05}, "with_spin_orbit": {"sizes_of_spin_moments_μB": {"Co": {"from": 0.03, "to": 1.03}, "Cr": 1.75}, "net_spin_moment_μB_per_formula_unit": 7.0}, "without_it_on_the_same_k_points": {"sizes_of_spin_moments_μB": {"Co": {"from": 0.03, "to": 1.03}, "Cr": 1.75}, "net_spin_moment_μB_per_formula_unit": 7.0}, "list_of_orders": [{"order": "spins opposed in none of the Cr1–Cr2 pairs at 2.81 Å, none of the Co1–Cr3 pairs at 2.85 Å, all of the Cr2–Cr3 pairs at 4.68 Å and none of the Co1–Cr1 pairs at 4.76 Å", "energy_meV_per_magnetic_atom": -0.5}, {"order": "parallel spins", "energy_meV_per_magnetic_atom": 0}, {"order": "spins opposed in none of the Cr1–Cr2 pairs at 2.81 Å, none of the Co1–Cr3 pairs at 2.85 Å, all of the Cr2–Cr3 pairs at 4.68 Å and all of the Co1–Cr1 pairs at 4.76 Å", "energy_meV_per_magnetic_atom": 0.9}, {"order": "spins opposed in all of the Cr1–Cr2 pairs at 2.81 Å, none of the Co1–Cr3 pairs at 2.85 Å, all of the Cr2–Cr3 pairs at 4.68 Å and none of the Co1–Cr1 pairs at 4.76 Å", "energy_meV_per_magnetic_atom": 5.3}]}, "ground_state": {"method": "r²SCAN+U", "program": "dft", "energy_above_hull_meV_per_atom": 167}, "notes_on_the_results": {"notes": ["By their coarse meshes of k-points, the list's energies can be several meV off.", "The magnetic order is undecided, since the lowest states are too close to rank with confidence. One of them has opposed spins and no net moment, and the values are for another.", "No state is clearly lower than this one, of those found from 44 collinear starts. The list's distances and energies, per magnetic atom, are from rougher runs with fewer k-points, on the structure relaxed from parallel spins. With the full k-points, and relaxed only where that promised a gain, the best other state lies 0.5 meV per magnetic atom lower. That is so slight that parallel spins are shown by convention. In the rougher runs, an opposed order at +3.2 meV per magnetic atom has a gap in r²SCAN+U that is 0.15 eV wider than parallel spins'. The list leaves out further states, from +1.4 up. The atoms that count as magnetic here are 1/3 of the Co and all of the Cr.", "The electrons with a U may settle in several states, and this is the lowest that a search found in this cell. A run that starts from free atoms' orbitals, with high parallel spins, ends instead in a metal with moments of 2.6 μB. That lies 98 meV per atom above the lowest state that a search of the orbitals finds, with both on a starting guess that a learned potential had relaxed and DFT hadn't."]}}